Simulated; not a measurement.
{"film": "Co", "face": "Co(0001)", "precursor": "CoCp2", "co_reactants": ["O2"], "abbreviations": {"CpH": "cyclopentadiene, C5H6", "Cp": "cyclopentadienyl, C5H5"}, "about": "A calculated cycle of thermal atomic layer deposition (ALD), in growth on one face of the film itself, so it says nothing of nucleation on another material. Its values are calculated, and use a measurement only where they say so. The precursor and the process may never have been tried, and volatility wasn't calculated. * marks an adsorbed species, (g) a gas and (s) a solid. Formulas show which atoms are joined, and no multiple bonds.", "caveat": "In rev-vdW-DF2's tests of this slab with Cl, CO and an adatom, a finer k-mesh than the energies' moved an energy of adsorption by up to 0.02 eV (1.2%), a wider cell (where the site was the same) by 0.01 eV (0.7%), and more held layers by 0.02 eV (0.9%), where the percentages are of those energies' mean size. r²SCAN+rVV10 makes the clean slab a stronger magnet than rev-vdW-DF2 does (1.80 μB an atom against 1.67), and can stand apart on it: counted from CH₄ and H₂, it puts a C atom 0.67 eV higher, against at most 0.13 on the pure metals without spin.", "series": ["Thermal ALD on Co(0001) with O2, in which the metal's precursor changes", "Thermal ALD on Co(0001) from CoCp2, in which the co-reactant changes", "Thermal ALD from CoCp2 and O2, in which the film or its face changes"], "conditions": "CoCp2 at 10 Pa for 2 s, then O2 at 100 Pa for 10 s, each followed by 5 s in vacuum.", "method": {"slab": "The slab was cut from the crystal at rev-vdW-DF2's lattice (a = 2.478, c = 4.003 Å), and is 6.0 Å thick, with its lowest 50% of atoms held. It's a magnet in rev-vdW-DF2, with up to 1.7 μB on an atom, and the learned potentials that proposed its structures take no spin.", "dft": "Plane-wave PAW DFT in our DFT code. Each adsorbed fragment and each step was calculated alone on a slab about 11 to 14 Å wide. Learned potentials proposed poses and paths, and rev-vdW-DF2 gave the structures and the adsorbates' harmonic vibrations. r²SCAN+rVV10, optB88-vdW and RPBE are single points on those. optB88-vdW is close kin to rev-vdW-DF2, so their agreement shows little. RPBE has no dispersion, and can leave a molecule unbound on those structures, which acts as a false barrier to its landing, so its kinetics means little for bulky precursors.", "network": "The steps were listed by rule: the loss of each ligand, the scissions of small fragments, chosen transfers of H and of ligands, and the ways to volatile products. A step outside that list may be faster. A metal complex or silane that any of our cycles doses is taken only in the pose in which it lands, even where a step makes it on the face. Some have a form that is lower by 0.2 to about 2 eV, so such a step can be far too slow. A larger ligand breaks down only by the one or two routes that a rough search with the learned potential PET-MAD found easiest, and takes H in one order. That choice matters: for one Ru precursor, adding other cycles' carbon fragments cut the growth 7 to 600 times, and the precursor's own deposition thousands of times.", "rates": "Harmonic transition-state theory, on the adsorbates' own modes less a saddle's lowest, with those under 50 cm⁻¹ raised to that, and ideal gases with their full entropy. There's no tunnelling, and equivalent paths count once. Diffusion and a molecule's landing in its adsorbed state are assumed to have no barrier. An atom joins or leaves a solid, with no barrier, as a bare adatom. On a flat face a lone one usually lies well above the solid, so the last ligand may leave more easily at a real step or island. A metal atom can also do so with one of the face's O, as at a kink, and in a further run with one halogen. Either can give etching, which may or may not be real. Where DFT's layers of a compound film's own elements, or of Al or Zn, gather into islands, atoms also pass straight between those and the solids, which can speed etching as well as growth, though a step's values are a lone adatom's. Other atoms first have to leave theirs.", "simulation": "Our own mean-field rate equations, with 15 sites a nm² and nothing fitted to measurements, ran from the clean face for up to 100 cycles. Residues can go on building up for thousands, so even a growth that isn't marked as still changing may later fall, or stop. By-products never return, one with a metal, Si or B but no C or H leaves no faster than its vapour pressure in that functional allows (where it isn't also a reactant, and the calculated solids and 100 Pa of O2 can make it up; RPBE's is often many powers of ten above the others', and can give false etching), and the face keeps its structure. In a cycle, residues stay on top and block the face, and a solid that their chemical potentials favour is only noted. The precursor was also run by itself, on the steps that all its cycles on this face share, and once more with its metal's carbides, nitrides, oxides and phosphides free to grow and one atomic layer of the film within reach. Any carbon of its own can also become graphite, with no barrier, in a third such run, and in no other. In those three its own O, and its N except on a nitride, are crowded as its other fragments are. No other solid has a surface of its own, so the model can miss the growth of an oxide that ends a real window. The cycles ended sooner only where they repeated exactly, or were very slow to integrate. Any others are marked as still changing if their deposit varied by over 5% plus 0.005 atoms a nm² in the last 30, unless they swing. A swing's mean can depend on the time steps. Bare foreign adatoms that are under 1e-20 a site name no solid, unless the face also holds islands of them, or bare carbon chains.", "crowding": "A fragment's binding weakens as in DFT's layers of it, or of one with the same two or more atoms other than H, and steeply beyond the densest, which a small cell can make too sharp for a large ligand. Any other, and NH3, is raised by the layer's spreading pressure times its van der Waals footprint, and if it's volatile by at most its binding. Any attraction in DFT's layers is left out, unless single atoms gather into islands. A gas with a calculated vapour pressure counts as volatile above 1e-4 Pa, a sharp switch that can itself start or stop the growth. Only this cycle's own layers lend their curves, so another cycle on this face may crowd the same fragment differently. A molecule that may lie on top of the layer takes almost no room, so one that evaporates slowly can pile up past a layer. A metal complex's saddle is raised as its reactants are, and any other by the mean of its two sides. There are no hydrogen bonds between unlike species, so NH3 and H2O are hindered too much. In 5678 of our rev-vdW-DF2 calculations of a fragment or a saddle in a layer of another, made after this rule was chosen, the mean rise was 0.52 eV, and 0.80 eV by this rule, whose mean error was 0.50 eV (77% of the rises' mean size). 40% of those layers were of O, CO, Cl or F, and 75% on pure metals. A full layer can jam, since a step's products need their whole size in it, which can give a false lack of growth. Growth can be very sensitive to those sizes: making one residue 7% smaller cut one cycle's a hundredfold, and giving fragments that differ only in H their own sizes, in place of one, moved some onsets by over 200 K, in several functionals alike. The model also assumes that H crowds only H, that bare metal atoms crowd only each other, that a co-reactant's own O, N, halogen, Si, B, Al or Zn species crowd only each other (but for O beside a halide or oxide precursor), and that all the rest crowd each other. In DFT's layers those groups do crowd each other. The assumption stands in for a real layer's defects and for reactions on top of it, so the groups' amounts can add up to more than a real face holds. One further run has a single group. Where a layer was calculated in two cells, and its lone fragment binds more strongly in the wider one than in the narrower, that gain is left out, as is any smaller repulsion."}, "checks_against_measurements": ["This model missed our pass mark against published processes (70% of each outcome right, and temperatures within 50 K, better than guessing their median and 75% in order). So did an earlier version, whose cases guided its changes. It ran at its own doses, on flat faces, and is fitted to no case, but wasn't built blind to any. Growth counted, self-limited or not, at any temperature that the paper tried, unless one foreign solid stayed favoured. The figures are rev-vdW-DF2's. Its new cases are too few for a pass. Of 6 processes that grew the metal, it grew it in 3, but all of those are just old cases with one more dose. In 6 that grew an oxide or a nitride, it grew no metal, but nothing else either. For 7 precursors, its temperatures of decomposition were a mean 219 K from the published ones (42% of the absolute temperature; +162 K with its sign), or 120 K (23%; +40 K) if their carbon can become graphite, against 85 K for guessing their median. Many of the published ones are only upper bounds, and one is disputed. On the old cases, which are no test of the changes, it grew the metal in 19 of the 24 that did (RPBE in 4, and rev-vdW-DF2 in 2 if every adsorbate crowds every other), and wrongly in 3 of the 11 that didn't. It was off by 78 K (16%; +58 K) in 18 lowest reported temperatures of growth, against 47 K for guessing, and by 267 K (50%; +255 K) in 8 of decomposition, or 126 K (24%; +37 K) with graphite, against 86 K. Temperatures outside 50 to 650 °C count as those ends, and without graphite 9 of the 15 precursors didn't decompose below 650 °C. Most of the processes that grew the metal burn the ligands of Ru, Rh or Ir, and none confirms the model's growth from a chloride, or of a silicide or an aluminide.", "The model also missed our pass mark on published processes for Co, Cu, Ni, Pt, W and four nitrides, with no silicide or aluminide among them. They were listed beforehand, but the model was then changed after runs on closely related cycles, and a few weren't calculated. In rev-vdW-DF2 it grew the metal in 13 of 15 that did (7 if every adsorbate crowds every other, and 4 in RPBE), though two of those were only a Cu precursor's own decomposition. The count stayed at 13 until more of nitrogen's steps were added, which made it 14, but that came after these results had been seen, so the gain is no test. It grew the metal in just 2 of 12 more that had been set aside as poorer tests. It grew a conducting nitride in 2 of 10 that did, and only from 450 °C. Of 28 that gave an oxide, another nitride or nothing, it wrongly grew the conductor in 11 (4 with that crowding), and nothing in 14. With O₂ or O₃ as the only co-reactant, all 12 processes of Co, Cu, Ni and W really gave oxides, but it gave the metal in 7. It was off by a mean 122 K (23% of the absolute temperature; +89 K with its sign) in 11 lowest reported temperatures of growth, most of all on the nitrides, against 79 K for guessing their median. In 11 temperatures of decomposition, many only bounds and none on Cu or Ni, it was off by 264 K (51%; +264 K), or 135 K (26%; +84 K) with graphite, against 66 K. Those figures count as 650 °C the 2 that didn't grow below that, and the 7 that didn't decompose (1 with graphite).", "Against the tabulated enthalpies of 26 whole reactions of 12 precursors (halides, carbonyls and RuO₄), for each molecule of precursor, the mean absolute error was 1.57 eV (47% of the mean size) in rev-vdW-DF2, 1.59 (47%) in r²SCAN+rVV10, 1.94 (57%) in optB88-vdW and 1.76 (52%) in RPBE. Every one was too far uphill in every method, so the methods' spread doesn't show this error. VASP repeated three of them in all but RPBE, and was a further 0.05 to 0.36 eV uphill (2% to 13% of the error). In rev-vdW-DF2, 93 differences between them of over 0.3 eV (5.1 on average) were 15% off, and 95% had the right sign. So rev-vdW-DF2 missed our pass mark (0.5 eV and 15%). For 3 that burn two precursors' ligands, the mean absolute error was 5.53 eV (8.9% of the mean size) in rev-vdW-DF2, 4.46 (7.1%) in r²SCAN+rVV10, 5.67 (9.1%) in optB88-vdW and 4.88 (7.8%) in RPBE. So rev-vdW-DF2 missed our pass mark (the same).", "Against 15 barriers of small molecules on Ru, Rh, Ir and NiAl, derived from measurements (three are those of functionals that match molecular beams, one of them RPBE), the mean absolute error was 0.41 eV (46% of the mean size) in rev-vdW-DF2, 0.50 (55%) in r²SCAN+rVV10, 0.35 (39%) in optB88-vdW and 0.16 (18%) in RPBE. On average rev-vdW-DF2 put the 7 from the gas 0.56 eV (77%) too low, the 5 splittings on the surface 0.29 eV (31%) too low and the 3 recombinations 0.28 eV (22%) too high. In rev-vdW-DF2, 29 differences between them of over 0.2 eV (0.87 on average) were 58% off, and 86% had the right sign. So rev-vdW-DF2 missed our pass mark (0.2 eV and 25%, with differences under 50% off and 85% right in sign). RPBE met it. Trends between faces are barely tested. No measured case had a halogen, a precursor or a large ligand, or was on Mo or a silicide.", "Against 9 binding energies of H, O and small molecules on Ru, Rh and Ir, derived from measurements, the mean absolute error was 0.33 eV (29% of the mean size) in rev-vdW-DF2, 0.49 (43%) in r²SCAN+rVV10, 0.33 (29%) in optB88-vdW and 0.29 (25%) in RPBE. In rev-vdW-DF2, all of them were too strong. RPBE's error is mostly that of NH₃ and two alkanes, which it binds too weakly or not at all. In rev-vdW-DF2, 7 differences between them of over 0.2 eV (0.61 on average) were 25% off, and 100% had the right sign. So rev-vdW-DF2 missed our pass mark (0.2 eV and 25%, with differences under 50% off and 85% right in sign). Trends between faces are barely tested. No measured case had a halogen, a precursor or a large ligand, or was on Mo or a compound."], "this_network": {"fragments": 78, "steps": {"with a saddle": 132, "with no saddle on their lowest proposed path": 2, "with an estimated top": 4}, "layers": 12}, "how_steps_are_given": "Each functional's list is the reaction energy and the barrier (electronic, in eV), and log10 of the rate constant per second at 200, 300 and 400 °C. All are for the bare face, and count from reactants that lie apart, so crowding changes them. A rate is the constant times each reactant's coverage, and a landing's is for one site at its dose's pressure. The bonds and the prefactor are rev-vdW-DF2's, and the prefactor goes with the electronic barrier at 300 °C. The lists of fastest steps rank only scissions, chosen transfers and desorption, and not additions or most other reverse steps, which may be faster.", "cycle": {"simulation": "rev-vdW-DF2's at 350 °C", "outcome": "self-limited growth", "its last cycle's balance for each Co atom, to two figures, without traces but with side reactions, which an endless supply of gas can make huge": "CoCp2(g) + 9.9 O2(g) → Co(s) + 9.1 CO2(g) + 0.89 CO(g) + 4.2 H2(g) + 0.76 H2O(g)", "route": "One closed route along that cycle's net flows, for one unit of Co. Others run beside it, so its net reaction needn't be the balance.", "net": {"reaction": "CoCp2(g) + 10 O2(g) → Co(s) + 10 CO2(g) + 5 H2(g)", "electronic energy, and free energy at 200, 300 and 400 °C with each gas at 1 bar, in eV": {"rev-vdW-DF2": [-41.04, -43.48, -43.88, -44.29], "r²SCAN+rVV10": [-40.23, -42.67, -43.06, -43.48], "optB88-vdW": [-41.33, -43.76, -44.16, -44.58], "RPBE": [-40.58, -43.02, -43.42, -43.83]}, "agreement": "The functionals agree on the sign at 300 °C, where they differ by up to 1.10 eV, or 3% of its mean size.", "by_other_methods": {"about": "Enthalpy at 298 K, partly from measurement. The gases and the solid's free atoms are in each method, in Gaussians, with rev-vdW-DF2's vibrations. The atoms condense by their elements' measured enthalpies of sublimation (CRC Handbook, 2000), and a compound forms from its elements in rev-vdW-DF2. It has no spin–orbit coupling, whose lowering of a heavy atom would put deposition further downhill. No rate or simulation uses it. Against the tabulated enthalpies of 12 reductions of gaseous halides and oxides by H₂, the mean absolute error was 0.46 eV (20% of the mean size) in ωB97M-V, 0.55 (23%) in ωB97M(2) and 0.35 (15%) in CCSD(T). So ωB97M-V missed our pass mark (0.5 eV and 15%). On the 26 reactions by which the slabs' methods were checked, the mean absolute error was 0.72 eV (21% of the mean size) in ωB97M-V, 0.85 (25%) in ωB97M(2) and 0.32 (9.4%) in CCSD(T). On the 3 that burn ligands, the mean absolute error was 1.68 eV (2.7% of the mean size) in ωB97M-V, 1.68 (2.7%) in ωB97M(2) and 0.32 (2.1%) in CCSD(T) (on the 1 that gave a value). No scored case had Rh or Ir. The double hybrid ωB97M(2) can break down on Ni and Co complexes: it gives 4.0 eV for Ni(CO)4 → Ni + 4 CO, over twice CCSD(T)'s 1.9. No scored case had Co.", "enthalpy_at_25_°C_eV": {"ωB97M-V": -43.19, "ωB97M(2)": -41.93}}}, "doses": [{"dose": "CoCp2", "sum": "CoCp2(g) → Co(s) + 2 CCHCC* + 4 H2(g) + 2 C*", "steps": [{"step": "CoCp2(g) → CoCp2*", "rev-vdW-DF2": [-1.39, 0.0, 3.8, 3.7, 3.7], "r²SCAN+rVV10": [-1.31, 0.0, 3.8, 3.7, 3.7], "optB88-vdW": [-1.42, 0.0, 3.8, 3.7, 3.7], "RPBE": [-0.11, 0.0, -0.6, -0.5, -0.4]}, {"step": "CoCp2* → Co(cyclo[CCHCHCHCH])(Cp)* + H*", "rev-vdW-DF2": [-1.62, 0.27, 11.1, 11.3, 11.5], "r²SCAN+rVV10": [-1.8, 0.34, 10.3, 10.6, 10.9], "optB88-vdW": [-1.44, 0.4, 9.7, 10.2, 10.5], "RPBE": [-0.49, 0.69, 6.6, 7.6, 8.3], "bonds_at_the_saddle": "C–H 1.52 Å", "log10_prefactor": 13.7}, {"step": "Co(cyclo[CCHCHCHCH])(Cp)* → Co(Cp)* + cyclo[CCHCHCHCH]*", "rev-vdW-DF2": [0.67, 0.8, 4.9, 6.3, 7.4], "r²SCAN+rVV10": [0.78, 0.78, 5.6, 7.0, 7.9], "optB88-vdW": [0.64, 0.76, 5.3, 6.7, 7.6], "RPBE": [0.47, 0.68, 6.1, 7.4, 8.3], "bonds_at_the_saddle": "Co–C 2.89 Å", "log10_prefactor": 13.3}, {"step": "Co(Cp)* → Co* + (Cp)*", "rev-vdW-DF2": [0.11, 0.52, 7.3, 8.1, 8.6], "r²SCAN+rVV10": [0.1, 0.55, 7.0, 7.9, 8.5], "optB88-vdW": [0.24, 0.66, 5.8, 6.9, 7.6], "RPBE": [0.72, 1.23, -0.3, 1.8, 3.3], "bonds_at_the_saddle": "Co–C 2.63 Å", "log10_prefactor": 12.6}, {"step": "(Cp)* → CHCHCHCHCH*", "rev-vdW-DF2": [0.26, 0.79, 4.8, 6.2, 7.1], "r²SCAN+rVV10": [0.16, 0.94, 3.3, 4.9, 6.0], "optB88-vdW": [0.36, 0.86, 4.1, 5.6, 6.6], "RPBE": [0.47, 0.93, 3.3, 4.9, 6.1], "bonds_at_the_saddle": "C–C 2.02 Å", "log10_prefactor": 13.1}, {"step": "cyclo[CCHCHCHCH]* → CHCHCHCHC*", "rev-vdW-DF2": [-0.53, 0.38, 8.8, 9.4, 9.9], "r²SCAN+rVV10": [-0.41, 0.42, 8.3, 9.0, 9.5], "optB88-vdW": [-0.5, 0.46, 7.9, 8.7, 9.3], "RPBE": [-0.4, 0.49, 7.5, 8.4, 9.0], "bonds_at_the_saddle": "C–C 1.86 Å", "log10_prefactor": 12.7}, {"step": "CHCHCHCHCH* → CHCHCHCHC* + H*", "rev-vdW-DF2": [-0.18, 0.32, 10.5, 11.0, 11.4], "r²SCAN+rVV10": [0.11, 0.69, 6.6, 7.8, 8.6], "optB88-vdW": [-0.21, 0.32, 10.5, 11.0, 11.4], "RPBE": [-0.18, 0.37, 10.0, 10.6, 11.0], "bonds_at_the_saddle": "C–H 1.63 Å", "log10_prefactor": 13.9}, {"step": "CHCHCHCHC* → CCHCHCHC* + H*", "times": "2", "rev-vdW-DF2": [-0.33, 0.26, 11.5, 11.9, 12.1], "r²SCAN+rVV10": [-0.3, 0.42, 9.8, 10.4, 10.9], "optB88-vdW": [-0.4, 0.25, 11.6, 11.9, 12.2], "RPBE": [-0.6, 0.25, 11.6, 11.9, 12.1], "bonds_at_the_saddle": "C–H 1.60 Å", "log10_prefactor": 14.1}, {"step": "CCHCHCHC* → CCHCCHC* + H*", "times": "2", "rev-vdW-DF2": [0.49, 0.98, 3.8, 5.4, 6.5], "r²SCAN+rVV10": [0.73, 1.3, 0.4, 2.6, 4.1], "optB88-vdW": [0.69, 1.2, 1.5, 3.5, 4.8], "RPBE": [1.01, 1.53, -2.0, 0.6, 2.4], "bonds_at_the_saddle": "C–H 1.63 Å", "log10_prefactor": 14.0}, {"step": "CCHCCHC* → CCHC* + CHC*", "times": "2", "rev-vdW-DF2": [0.32, 1.21, 1.0, 3.2, 4.7], "r²SCAN+rVV10": [0.24, 1.17, 1.5, 3.6, 5.1], "optB88-vdW": [0.35, 1.25, 0.6, 2.9, 4.5], "RPBE": [0.33, 1.27, 0.4, 2.7, 4.3], "bonds_at_the_saddle": "C–C 2.08 Å", "log10_prefactor": 13.8}, {"step": "CCHC* → CHC* + C*", "times": "2", "rev-vdW-DF2": [0.11, 1.08, 2.3, 4.3, 5.6], "r²SCAN+rVV10": [0.18, 1.13, 1.8, 3.8, 5.3], "optB88-vdW": [0.13, 1.1, 2.1, 4.1, 5.5], "RPBE": [0.26, 1.2, 1.0, 3.2, 4.7], "bonds_at_the_saddle": "C–C 2.02 Å", "log10_prefactor": 13.7}, {"step": "CHC* → C2* + H*", "times": "2", "rev-vdW-DF2": [0.48, 1.22, 1.7, 3.8, 5.3], "r²SCAN+rVV10": [0.34, 1.28, 1.1, 3.3, 4.9], "optB88-vdW": [0.49, 1.25, 1.4, 3.5, 5.1], "RPBE": [0.53, 1.31, 0.8, 3.1, 4.7], "bonds_at_the_saddle": "C–H 1.69 Å", "log10_prefactor": 14.6}, {"step": "CHC* + C2* → CCHCC*", "times": "2", "rev-vdW-DF2": [-0.23, 0.95, 2.9, 4.7, 5.9], "r²SCAN+rVV10": [-0.07, 1.1, 1.3, 3.3, 4.8], "optB88-vdW": [-0.24, 0.97, 2.7, 4.5, 5.8], "RPBE": [-0.28, 0.98, 2.6, 4.4, 5.7], "bonds_at_the_saddle": "C–C 1.99 Å", "log10_prefactor": 13.0}, {"step": "2 H* → H2*, with no saddle by assumption", "times": "4", "note": "Many starts of H2* fell apart as they relaxed on the learned potential PET-MAD, so the simulation lets it split and rejoin with no saddle, beside any path that has one. DFT didn't test that.", "reaction_energy_eV": {"rev-vdW-DF2": 0.81, "r²SCAN+rVV10": 0.94, "optB88-vdW": 0.78, "RPBE": 0.78}}, {"step": "H2* → H2(g)", "times": "4", "rev-vdW-DF2": [0.29, 0.29, 11.6, 12.0, 12.3], "r²SCAN+rVV10": [0.34, 0.34, 11.0, 11.6, 11.9], "optB88-vdW": [0.22, 0.22, 12.4, 12.7, 12.9], "RPBE": [0.02, 0.02, 13.0, 13.1, 13.1], "log10_prefactor": 14.6}, {"step": "Co* → Co(s)", "reaction_energy_eV": {"rev-vdW-DF2": -1.03, "r²SCAN+rVV10": -0.95, "optB88-vdW": -0.98, "RPBE": -0.94}}]}, {"dose": "O2", "sum": "2 CCHCC* + 10 O2(g) + 2 C* → 10 CO2(g) + H2(g)", "steps": [{"step": "CCHCC* → CHC* + C2*", "times": "2", "rev-vdW-DF2": [0.23, 1.18, 1.1, 3.3, 4.8], "r²SCAN+rVV10": [0.07, 1.17, 1.2, 3.4, 4.9], "optB88-vdW": [0.24, 1.2, 0.9, 3.1, 4.6], "RPBE": [0.28, 1.25, 0.4, 2.7, 4.3], "bonds_at_the_saddle": "C–C 1.99 Å", "log10_prefactor": 13.7}, {"step": "O2(g) → O2*", "times": "10", "rev-vdW-DF2": [-0.83, 0.0, 5.2, 5.1, 5.1], "r²SCAN+rVV10": [-0.85, 0.0, 5.2, 5.1, 5.1], "optB88-vdW": [-0.87, 0.0, 5.2, 5.1, 5.1], "RPBE": [-0.15, 0.0, 3.5, 3.3, 3.3]}, {"step": "O2* → 2 O*, with no saddle by assumption", "times": "10", "note": "Many starts of O2* fell apart as they relaxed on the learned potential PET-MAD, so the simulation lets it split and rejoin with no saddle, beside any path that has one. DFT didn't test that.", "reaction_energy_eV": {"rev-vdW-DF2": -4.69, "r²SCAN+rVV10": -4.82, "optB88-vdW": -4.71, "RPBE": -4.36}}, {"step": "CHC* + O* → CHCO*", "times": "2", "rev-vdW-DF2": [0.42, 1.87, -6.5, -3.1, -0.6], "r²SCAN+rVV10": [0.45, 2.01, -8.1, -4.3, -1.7], "optB88-vdW": [0.45, 1.89, -6.7, -3.3, -0.8], "RPBE": [0.21, 1.84, -6.2, -2.8, -0.4], "bonds_at_the_saddle": "C–O 1.80 Å", "log10_prefactor": 13.4}, {"step": "CHCO* → CO* + CH*", "times": "2", "rev-vdW-DF2": [-0.47, 0.44, 8.9, 9.7, 10.2], "r²SCAN+rVV10": [-0.01, 0.66, 6.5, 7.7, 8.5], "optB88-vdW": [-0.53, 0.42, 9.1, 9.8, 10.3], "RPBE": [-0.51, 0.37, 9.6, 10.3, 10.7], "bonds_at_the_saddle": "C–C 1.76 Å", "log10_prefactor": 13.5}, {"step": "C2* + O* → CCO*", "times": "2", "rev-vdW-DF2": [-0.07, 1.82, -6.0, -2.6, -0.3], "r²SCAN+rVV10": [0.1, 2.09, -8.9, -5.0, -2.3], "optB88-vdW": [-0.12, 1.86, -6.3, -2.9, -0.5], "RPBE": [-0.59, 1.84, -6.2, -2.8, -0.4], "bonds_at_the_saddle": "C–O 1.77 Å", "log10_prefactor": 13.4}, {"step": "CCO* → CO* + C*", "times": "2", "rev-vdW-DF2": [-0.18, 0.66, 6.0, 7.2, 8.0], "r²SCAN+rVV10": [0.4, 1.04, 1.9, 3.8, 5.1], "optB88-vdW": [-0.12, 0.72, 5.4, 6.6, 7.5], "RPBE": [0.2, 0.88, 3.6, 5.2, 6.3], "bonds_at_the_saddle": "C–C 1.79 Å", "log10_prefactor": 12.9}, {"step": "CH* + O* → HCO*", "times": "2", "rev-vdW-DF2": [0.82, 1.47, -2.3, 0.4, 2.4], "r²SCAN+rVV10": [0.61, 1.36, -1.2, 1.3, 3.1], "optB88-vdW": [0.83, 1.5, -2.7, 0.1, 2.1], "RPBE": [0.67, 1.46, -2.2, 0.5, 2.4], "bonds_at_the_saddle": "C–O 1.78 Å", "log10_prefactor": 13.3}, {"step": "HCO* → CO* + H*", "times": "2", "rev-vdW-DF2": [-1.08, 0.18, 11.8, 12.1, 12.3], "r²SCAN+rVV10": [-1.0, 0.28, 10.7, 11.2, 11.5], "optB88-vdW": [-1.05, 0.18, 11.8, 12.0, 12.3], "RPBE": [-1.19, 0.15, 12.1, 12.3, 12.5], "bonds_at_the_saddle": "C–H 1.12 Å", "log10_prefactor": 13.6}, {"step": "C* + O* → CO*", "times": "4", "rev-vdW-DF2": [-0.54, 1.74, -5.0, -1.8, 0.5], "r²SCAN+rVV10": [-0.79, 1.6, -3.5, -0.6, 1.5], "optB88-vdW": [-0.55, 1.76, -5.2, -1.9, 0.4], "RPBE": [-0.97, 1.66, -4.1, -1.0, 1.1], "bonds_at_the_saddle": "C–O 1.80 Å", "log10_prefactor": 13.5}, {"step": "CO* + O* → CO2*", "times": "10", "rev-vdW-DF2": [1.2, 1.43, -2.2, 0.5, 2.4], "r²SCAN+rVV10": [1.07, 1.16, 0.7, 2.8, 4.4], "optB88-vdW": [1.15, 1.41, -2.0, 0.6, 2.5], "RPBE": [0.49, 1.3, -0.8, 1.6, 3.3], "bonds_at_the_saddle": "O–C 1.59 Å", "log10_prefactor": 13.0}, {"step": "CO2* → CO2(g)", "times": "10", "rev-vdW-DF2": [0.16, 0.16, 12.5, 12.6, 12.7], "r²SCAN+rVV10": [0.23, 0.23, 11.7, 12.0, 12.1], "optB88-vdW": [0.21, 0.21, 11.9, 12.1, 12.3], "RPBE": [-0.07, 0.0, 13.0, 13.1, 13.1], "log10_prefactor": 14.0}, {"step": "2 H* → H2*, with no saddle by assumption", "values": "as above"}, {"step": "H2* → H2(g)", "values": "as above"}]}]}, "competing_reactions": {"fastest_steps_of_each_reactant_and_ligand": {"CoCp2*": [{"step": "CoCp2* → Co(cyclo[CCHCHCHCH])(Cp)* + H*", "values": "as above"}, {"step": "CoCp2* + O* → Co(cyclo[CCHCHCHCH])(Cp)* + OH*", "rev-vdW-DF2": [-1.31, 0.79, 5.3, 6.5, 7.4], "r²SCAN+rVV10": [-1.68, 0.53, 8.2, 8.9, 9.4], "optB88-vdW": [-1.15, 0.9, 4.1, 5.6, 6.6], "RPBE": [-0.24, 1.11, 1.9, 3.7, 5.0], "bonds_at_the_saddle": "C–H 1.43 Å, H–O 1.30 Å", "log10_prefactor": 13.5}, {"step": "CoCp2* → CoCp2(g)", "rev-vdW-DF2": [1.39, 1.39, 3.7, 6.0, 7.7], "r²SCAN+rVV10": [1.31, 1.31, 4.5, 6.7, 8.3], "optB88-vdW": [1.42, 1.42, 3.4, 5.8, 7.4], "RPBE": [0.11, 0.11, 13.0, 13.1, 13.1], "log10_prefactor": 18.3}], "O2*": [{"step": "O2* → 2 O*", "note": "Its lowest proposed path had no saddle. Any further barrier is the height of a pose on that path over the lowest one.", "rev-vdW-DF2": [-4.69, 0.0, 13.0, 13.1, 13.1], "r²SCAN+rVV10": [-4.82, 0.0, 13.0, 13.1, 13.1], "optB88-vdW": [-4.71, 0.0, 13.0, 13.1, 13.1], "RPBE": [-4.36, 0.0, 13.0, 13.1, 13.1], "log10_prefactor": 13.1}, {"step": "O2* → O2(g)", "rev-vdW-DF2": [0.83, 0.83, 7.4, 8.8, 9.8], "r²SCAN+rVV10": [0.85, 0.85, 7.2, 8.7, 9.7], "optB88-vdW": [0.87, 0.87, 7.0, 8.5, 9.5], "RPBE": [0.15, 0.15, 13.0, 13.1, 13.1], "log10_prefactor": 16.1}], "(Cp)*": [{"step": "(Cp)* → CHCHCHCHCH*", "values": "as above"}, {"step": "(Cp)* → cyclo[CCHCHCHCH]* + H*", "rev-vdW-DF2": [0.62, 1.12, 3.0, 4.9, 6.2], "r²SCAN+rVV10": [0.69, 1.36, 0.4, 2.7, 4.4], "optB88-vdW": [0.66, 1.16, 2.5, 4.5, 5.8], "RPBE": [0.69, 1.21, 2.0, 4.0, 5.5], "bonds_at_the_saddle": "C–H 1.81 Å", "log10_prefactor": 14.7}, {"step": "(Cp)* + O* → cyclo[CCHCHCHCH]* + OH*", "rev-vdW-DF2": [0.93, 1.4, -0.5, 1.8, 3.5], "r²SCAN+rVV10": [0.81, 1.21, 1.5, 3.5, 5.0], "optB88-vdW": [0.95, 1.45, -1.1, 1.4, 3.2], "RPBE": [0.93, 1.43, -0.8, 1.6, 3.3], "bonds_at_the_saddle": "C–H 1.54 Å, H–O 1.16 Å", "log10_prefactor": 14.2}]}, "the_precursor_alone": {"about": "One dose and purge of the precursor on the clean face at 400 °C, in rev-vdW-DF2's simulation.", "gases_given_off_less_taken_up_per_nm2": {"H2(g)": 6.7, "CoCp2(g)": -1.6, "C2H2(g)": 0.017}, "left_on_each_nm2": {"C*": 4.5, "CCHCC*": 3.0}, "one_of_its_routes": "CoCp2(g) → Co(s) + 2 CCHCC* + 4 H2(g) + 2 C*", "steps": [{"step": "CoCp2(g) → CoCp2*", "values": "as above"}, {"step": "CoCp2* → Co(cyclo[CCHCHCHCH])(Cp)* + H*", "values": "as above"}, {"step": "Co(cyclo[CCHCHCHCH])(Cp)* → Co(Cp)* + cyclo[CCHCHCHCH]*", "values": "as above"}, {"step": "Co(Cp)* → Co* + (Cp)*", "values": "as above"}, {"step": "(Cp)* → CHCHCHCHCH*", "values": "as above"}, {"step": "cyclo[CCHCHCHCH]* → CHCHCHCHC*", "values": "as above"}, {"step": "CHCHCHCHCH* → CHCHCHCHC* + H*", "values": "as above"}, {"step": "CHCHCHCHC* → CCHCHCHC* + H*", "times": "2", "values": "as above"}, {"step": "CCHCHCHC* → CCHCCHC* + H*", "times": "2", "values": "as above"}, {"step": "CCHCCHC* → CCHC* + CHC*", "times": "2", "values": "as above"}, {"step": "CCHC* → CHC* + C*", "times": "2", "values": "as above"}, {"step": "CHC* → C2* + H*", "times": "2", "values": "as above"}, {"step": "CHC* + C2* → CCHCC*", "times": "2", "values": "as above"}, {"step": "2 H* → H2*, with no saddle by assumption", "times": "4", "values": "as above"}, {"step": "H2* → H2(g)", "times": "4", "values": "as above"}, {"step": "Co* → Co(s)", "values": "as above"}]}, "by_thermodynamics": {"about": "Each reactant's most favourable overall reaction by itself or with the film, whatever its rate, among the calculated solids and this network's gases, by rev-vdW-DF2's free energy at 300 °C.", "CoCp2": {"reaction": "CoCp2(g) → Co(s) + 15/2 C(s) + 5/2 CH4(g)", "electronic energy, and free energy at 200, 300 and 400 °C with each gas at 1 bar, in eV": {"rev-vdW-DF2": [-4.98, -5.65, -5.78, -5.89], "r²SCAN+rVV10": [-5.1, -5.76, -5.89, -6.0], "optB88-vdW": [-5.12, -5.78, -5.91, -6.03], "RPBE": [-3.95, -4.61, -4.74, -4.86]}, "agreement": "The functionals agree on the sign at 300 °C, where they differ by up to 1.17 eV, or 21% of its mean size."}, "O2": {"reaction": "3/2 Co(s) + O2(g) → 1/2 Co3O4(s)", "electronic energy, and free energy at 200, 300 and 400 °C with each gas at 1 bar, in eV": {"rev-vdW-DF2": [-4.09, -3.09, -2.89, -2.7], "r²SCAN+rVV10": [-5.02, -4.02, -3.82, -3.63], "optB88-vdW": [-4.46, -3.46, -3.26, -3.07], "RPBE": [-3.03, -2.03, -1.83, -1.63]}, "agreement": "The functionals agree on the sign at 300 °C, where they differ by up to 1.99 eV, or 67% of its mean size."}}, "decomposition_in_the_gas": {"method": "Single points in Gaussian bases in our DFT code, on PBE0-D3(BJ) structures, for the single steps that a search with the learned potential OrbMol-v2 found likeliest. Saddles have transition-state theory's rates, and bonds that break without one a ceiling, from rejoining at every collision. The rates are for 10 Pa of the vapour in 100 Pa of N2, and are forward ones alone, so less is lost where the products rejoin. Surfaces, chains and routes of several steps aren't counted, and can be far faster. Against 5 measured rates of silanes' and aluminium alkyls' eliminations at high pressure, the rates were off by a mean factor of 18.1 in ωB97M-V, 19.8 in PBE0-D3(BJ) and 86.0 in r²SCAN-D4. As free-energy barriers, in ωB97M-V, 8 differences between them of over 0.2 eV (0.68 on average) were 29% off, and 100% had the right sign. So ωB97M-V missed our pass mark (tenfold, with differences under 50% off and 85% right in sign). No transition metal's rate was checked, nor the slowing at low pressure. These rates aren't in the simulation.", "CoCp2": {"fastest_at_400_°C": "CoCp2 → CoCp + Cp", "doubts": ["Some of these results are doubtful; see the notes after them."], "log10 of a ceiling on the calculated channels' forward rate per second at 200, 300 and 400 °C": {"ωB97M-V": [-18.3, -11.6, -6.9], "PBE0-D3(BJ)": [-18.1, -11.4, -6.7], "r²SCAN-D4": [-22.8, -15.3, -10.0], "ωB97M(2)": [-30.3, -21.5, -15.3], "CCSD(T)": [-26.1, -18.1, -12.4]}, "notes_on_the_results": {"doubts": ["ωB97M-V's energy of CoCp2 → CoCp + Cp is 71 kJ/mol below CCSD(T)'s 435 (both electronic), so the main value is unsure.", "The energy of CoCp2 → CoCp + Cp by ωB97M(2) lies 68 kJ/mol outside the other functionals' 361 to 404 (all electronic). Either side may be wrong."]}}, "O2": {"fastest_at_400_°C": "O2 → 2 O", "log10 of a ceiling on the calculated channels' forward rate per second at 200, 300 and 400 °C": {"ωB97M-V": [-48.3, -38.7, -32.0], "PBE0-D3(BJ)": [-49.1, -39.4, -32.5], "r²SCAN-D4": [-51.4, -41.2, -34.1], "ωB97M(2)": [-47.9, -38.4, -31.7], "CCSD(T)": [-45.8, -36.6, -30.2]}}}}, "simulated_growth": {"about": "Simulated every 25 °C. Growth is the metal's atoms a nm² in the last cycle, and counts from 0.15. It's unlimited, as in chemical vapour deposition, if it's over 30 or if a dose of the precursor by itself still deposits over a quarter as much after 200 to 1,900 s of it, on the shared steps, which lack any traps or routes that this cycle's add. That deposit may then still be changing, by tenfold or more. What one reactant deposits otherwise is named at about that share, and etching is a net loss of the metal. Such rates assume an endless supply of gas. Self-limited growth needn't be saturated, since the cycle may clear the residues that stop a reactant by itself. A window is where growth is self-limited, the metal's share of the deposit is within 9 at.% of the film's, the precursor doesn't go on depositing with its residues, and no foreign solid is named. One is named only if it's favoured at the end of every dose (in unlimited growth, of the precursor's), among the elements and the incomplete set of compounds, nearly all binary, that were calculated. The face also has to hold over one atom a nm² of each of its foreign elements, even if only in whole ligands, so a solid may be favoured within a window too. Of several, the one that gains most for each of its atoms is named, though another may be more stable. All four functionals put every checked deposition from a halide, a carbonyl or RuO4 too far uphill, by about half of its enthalpy's mean size, so a lack of growth, or etching, may be false even where they agree.", "doubt": "With O2 or O3 alone, all 12 checked published processes of Co, Cu, Ni and W gave oxides, which can't grow in these cycles, so the growth of metallic Co is probably false. With no Hubbard U, rev-vdW-DF2 forms CoO from its elements with a static energy of -1.58 eV, 32% less in size than r²SCAN+rVV10's -2.33, so it may miss an oxide. The precursor's carbon has no sink in the model's main runs, so any that stays shuts the face, and limits the growth by assumption. A lack of deposition by the precursor alone, or a window's upper end, is therefore no sign that it's stable. In the other limit, if its carbon can also become graphite with no barrier, which may be too easy, the precursor alone first goes on depositing at 200 °C in rev-vdW-DF2. Only bare C atoms and chains become graphite, so any other fragments can jam the face, and delay that by over 100 K. CoO leaves as fast as its vapour pressure in the model allows at 650 °C in RPBE. That rate is an upper bound, and the pressure can be several powers of ten off, so any etching, onset or end of growth there is unsure. Whether rev-vdW-DF2 has a window rests on which adsorbates are assumed to crowd each other.", "rev-vdW-DF2": {"outcomes": {"50 to 200 °C": "no growth of Co, with solid Co3O4 favoured", "225 to 250 °C": "self-limited growth, with solid Co3O4 favoured", "275 to 650 °C": "self-limited growth"}, "°C": [100, 150, 200, 250, 300, 350, 400], "Co in a cycle": [0, 0, 0, 1.8, 1.9, 2.1, 2.1], "Co from the precursor alone, with no sink for its carbon": [0.0098, 0, 0, 0, 0, 0, 0], "Co from the precursor alone, if its residues can form solids, and its carbon graphite, with no barrier": [0.0098, 0, 0.82, 2.5, 12, 330, 4500], "C left in broken ligands by its first dose": [10, 15, 16, 16, 16, 16, 16], "at_200_°C_where_the_cycles_give_no_growth": {"left_on_each_nm2": {"O*": 16, "CoO(Cp)*": 3.2}}}, "r²SCAN+rVV10": {"outcomes": {"50 to 225 °C": "no growth of Co, with solid Co3O4 favoured", "250 to 350 °C": "self-limited growth, with solid Co3O4 favoured", "375 to 650 °C": "self-limited growth"}, "°C": [100, 150, 200, 250, 300, 350, 400], "Co in a cycle": [0, 0, 0, 1.9, 2.0, 2.0, 2.0], "Co from the precursor alone, with no sink for its carbon": [0, 0.0078, 0, 0, 0, 0, 0], "Co from the precursor alone, if its residues can form solids, and its carbon graphite, with no barrier": [0, 0.0078, 0, 0.51, 3.3, 38, 400], "C left in broken ligands by its first dose": [9.5, 11, 16, 16, 16, 17, 17], "at_225_°C_where_the_cycles_give_no_growth": {"left_on_each_nm2": {"O*": 19, "CoO(Cp)*": 3.2}}}, "optB88-vdW": {"outcomes": {"50 to 225 °C": "no growth of Co, with solid Co3O4 favoured", "250 to 300 °C": "self-limited growth, with solid Co3O4 favoured", "325 to 650 °C": "self-limited growth"}, "°C": [100, 150, 200, 250, 300, 350, 400], "Co in a cycle": [0, 0, 0, 0.94, 1.9, 2.2, 2.2], "Co from the precursor alone, with no sink for its carbon": [0, 0, 0, 0, 0, 0, 0], "Co from the precursor alone, if its residues can form solids, and its carbon graphite, with no barrier": [0, 0, 0, 1.4, 4.7, 63, 670], "C left in broken ligands by its first dose": [11, 16, 16, 16, 16, 16, 16], "at_225_°C_where_the_cycles_give_no_growth": {"left_on_each_nm2": {"O*": 16, "CoO(Cp)*": 3.2}}}, "RPBE": {"outcomes": {"50 to 525 °C": "no growth of Co, with solid Co3O4 favoured", "550 to 650 °C": "no growth of Co"}, "°C": [100, 150, 200, 250, 300, 350, 400], "Co in a cycle": [0, 0, 0, 0, 0, 0, 0], "Co from the precursor alone, with no sink for its carbon": [0, 0, 0, 0, 0, 0, 0], "Co from the precursor alone, if its residues can form solids, and its carbon graphite, with no barrier": [0, 0, 0, 0, 0, 0, 0], "C left in broken ligands by its first dose": [0, 0, 0, 0, 0, 0, 0], "at_400_°C_where_the_cycles_give_no_growth": {"left_on_each_nm2": {"O*": 9.9}, "most_limiting_step": "Co(Cp)* → Co* + (Cp)*, in the dose and purge of CoCp2. Its barrier on the bare face is 1.23 eV. Made ten times faster both ways, it raises the growth a few cycles later from 2.4e-05 to 0.00016, the most of 41 tried that pile up no residue. Over the last 20 of 200 more cycles the mean growth is 0.00017 with that haste, and 6e-05 without. It makes a bare adatom, which real growth may not need."}}, "rev-vdW-DF2, if every adsorbate crowds every other": {"50 to 75 °C": "no growth of Co, with solid Co3O4 favoured", "100 to 275 °C": "no growth of Co, with solid C favoured", "300 to 325 °C": "no growth of Co, with solid Co3O4 favoured", "350 to 375 °C": "self-limited growth, with solid C favoured", "400 to 650 °C": "no growth of Co, with solid Co3O4 favoured"}}, "one_simulated_cycle": {"about": "Cycle 3 of rev-vdW-DF2's simulation at 350 °C, on each nm². Only the largest amounts are given.", "doses": [{"dose": "CoCp2", "gases_given_off_less_taken_up": {"H2(g)": 8.1, "CO2(g)": 3.1, "CoCp2(g)": -2.1, "CO(g)": 1.9, "H2O(g)": 1.1}, "left_after_its_purge": {"O*": 4.7, "C*": 4.1, "CCHCC*": 3.0}}, {"dose": "O2", "gases_given_off_less_taken_up": {"O2(g)": -21, "CO2(g)": 16, "H2(g)": 0.99, "H2O(g)": 0.54}, "left_after_its_purge": {"O*": 14}}]}, "simulated_window_up_to_400_°C": {"rev-vdW-DF2": "275 to 400 °C", "r²SCAN+rVV10": "375 to 400 °C", "optB88-vdW": "325 to 400 °C", "RPBE": "none", "agreement": "The functionals disagree on whether there is one.", "rev-vdW-DF2, if every adsorbate crowds every other": "none", "what the precursor's own deposition leaves of each window if its carbon can also become graphite with no barrier": {"rev-vdW-DF2": "none", "r²SCAN+rVV10": "none", "optB88-vdW": "none"}, "caveat": "Within rev-vdW-DF2's window, a long dose of the precursor by itself favours solid C. It might go on decomposing on that solid, which the model can't show, so a real window may end far lower.", "solids_within_a_cycle": "At 350 °C rev-vdW-DF2 favours solid C after CoCp2, by 0.90 eV an atom; and Co3O4 after O2, by 0.69 eV an atom. The model keeps such atoms on top, for another dose to remove, so a real film may be less pure, or that solid.", "self-limited growth, without the window's other conditions": {"rev-vdW-DF2": "225 to 400 °C", "r²SCAN+rVV10": "250 to 400 °C", "optB88-vdW": "250 to 400 °C", "RPBE": "none"}}}